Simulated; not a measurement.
{"material": "amorphous SiO₂/largely crystalline HfO₂ with an oxide layer of 50% Gd and 50% Nb", "family": "dipole layers between amorphous silica and largely crystalline hafnia", "design": {"dopant": "Nb", "codopant": "Gd", "share": 50}, "added_cations_1e14_per_cm2": {"Gd": 3.63, "Nb": 3.63}, "method": "Learned potentials made this structure. NEP89 quenched the two films, and PET-MAD relaxed them, and then, with every mass set to 25 u, melted the middle of the stack at 5000 K, held it at 3200 K for 4.5 ps, cooled it to 1400 K in 9 ps and then to 100 K, and relaxed it. r²SCAN in VASP at 420 eV (PAW, Γ point, dipole correction) then relaxed it for up to 12 steps, towards 0.12 eV/Å. Atoms tagged 0 stayed where the potentials put them, and those tagged 2 moved as one body. A threshold shift is the vacuum step of a blank, which is the same stack with a layer of HfO₂, less this stack's. The learned potential is poor for open 4f shells, so it melted Y in place of Gd, and only the DFT relaxation tells the two apart. There Gd is trivalent, with its 4f electrons held in the core, so their levels are left out of the gap. Our DFT code has no PAW file of Eu, Gd or Yb with 4f in the core, so VASP calculated these cells. The undoped ones are our DFT code's.", "check_against_measurements": "This method missed its check: for six elements, differences between mean shifts were 0.32 V off, where 0.25 was allowed and predicting no change gives 0.44. That supports a large change's direction, and not its size. The other quantities are unchecked. Measured with Gd alone, in other stacks: about −0.35 V from a cap of unknown dose, though +0.11 V without the gate's silicon overlayer (Caraveo-Frescas et al., Applied Physics Letters, 2012). No measured shift was compared for Nb.", "limits": "There is no silicon channel, gate metal or fixed charge, and the layer was put at the interface by hand. The potentials have no explicit long-range electrostatics. PET-MAD's energies favour large dipoles more than r²SCAN's do, so it probably exaggerates differences between layers. The slab's free faces can set its gap. The melt's height is fixed by an assumed volume for each oxide, which the added thickness mostly repeats.", "note": "This is one small glass. Its step scatters from glass to glass by 0.6 to 1.2 V, depending on the layer, so only the mean of many is a prediction. A state's shares are of its weight inside VASP's PAW spheres, and another division would give other shares.", "zero_of_the_shifts": "The blank only adds HfO₂ to HfO₂, which should shift nothing, yet its vacuum step lies 0.26 ± 0.05 V from that of the stack with no layer, for an unknown cause. So the zero of these shifts is unsure by about that much, and those from the blank were mostly more negative than the measured ones. This layer's mean shift is negative from the blank and positive from the stack with no layer, so the calculation doesn't show which way it moves a threshold.", "threshold_shift_of_all_cells_V": {"mean": -0.213, "standard_error": 0.074, "cells": 127, "mean_from_the_stack_with_no_layer": 0.05}, "r2SCAN": {"vacuum_step_hafnia_less_silica_eV": -0.941, "slab_gap_eV": 2.052, "highest_filled_state_shares": {"Si": 0.02, "O": 0.98, "Hf": 0.0, "Gd": 0.0, "Nb": 0.0}, "lowest_empty_state_shares": {"Si": 0.0, "O": 0.15, "Hf": 0.07, "Gd": 0.01, "Nb": 0.78}, "threshold_shift_V": -0.843, "largest_force_left_eV_per_angstrom": 0.056, "dopants": {"Gd": {"effective_coordination_number": 5.37, "oxygen_bond_angstrom": 2.282, "share_of_its_oxygens_on_Si": 0.36, "share_of_its_oxygens_on_Hf": 0.55}, "Nb": {"effective_coordination_number": 5.16, "oxygen_bond_angstrom": 1.966, "share_of_its_oxygens_on_Si": 0.3, "share_of_its_oxygens_on_Hf": 0.55}}, "Si_O_Si_bridges": 41, "oxygens_on_one_Si": 13, "O_O_bonds": 0}, "structure_from_the_learned_potentials": {"cell_angstrom": [10.5, 10.5, 30.0], "elements": "Si Si Si O O Si O Si O O O O O Si O Si O Si O O O Si O O Si O O O O O Si Si Si O Si Si O Si O O O O Si O Si O O O O O Si Si O O O Si Si O O O Si O O Si O O O O O O O O O O Hf O Hf Hf Hf O O Hf O O O O O O Hf Hf O Hf Hf O O Hf Hf O O Hf Hf Hf O O O Hf O Hf O Hf Hf O O O O O Hf O O Hf O O O O O O O O O O Hf O O O O O Hf O O Hf O O O Hf O O Gd O O O O Gd Gd Nb Nb O O Gd Nb Nb O O O O O O O O", "tags": "011111111000010101011101111100100011001111100111110000000001000010010111211122221121122112212122121221212111221211121122111121211211222121222221111111111111111111111111", "positions_angstrom": [[6.223, 4.49, 6.737], [6.765, 4.25, 9.834], [8.368, 0.991, 12.094], [3.178, 4.11, 10.257], [9.252, 7.867, 13.54], [9.468, 3.701, 11.525], [0.234, 4.085, 10.444], [8.645, 7.646, 15.046], [9.745, 4.498, 12.852], [4.187, 0.811, 6.086], [7.568, 8.087, 6.188], [6.368, 3.982, 8.265], [7.666, 4.291, 5.989], [3.954, 7.849, 11.816], [9.73, 7.758, 7.669], [4.19, 2.951, 10.981], [4.166, 2.169, 8.281], [6.921, 2.459, 14.41], [9.373, 4.705, 7.924], [5.654, 5.722, 16.642], [5.717, 3.403, 10.715], [3.405, 6.834, 14.406], [4.89, 8.663, 6.542], [0.822, 9.55, 14.136], [10.274, 9.036, 12.996], [6.597, 5.821, 10.199], [9.219, 10.354, 12.966], [5.355, 2.294, 14.779], [3.679, 10.112, 8.38], [10.27, 10.38, 7.397], [7.724, 0.483, 9.225], [9.988, 9.17, 8.411], [6.169, 7.696, 6.997], [6.127, 0.39, 8.562], [5.669, 7.05, 9.77], [3.103, 5.743, 10.259], [9.416, 6.224, 5.64], [9.2, 7.764, 6.134], [8.243, 4.007, 10.484], [7.53, 0.402, 10.882], [1.031, 9.943, 17.163], [0.336, 8.516, 11.558], [1.442, 8.218, 10.366], [8.571, 9.499, 9.088], [10.389, 3.931, 8.936], [5.375, 8.016, 11.06], [9.509, 2.095, 11.755], [8.48, 1.778, 8.778], [1.686, 6.593, 9.978], [7.009, 4.129, 14.335], [9.216, 4.729, 6.293], [3.746, 9.859, 6.76], [6.428, 7.874, 8.621], [5.076, 3.48, 6.132], [2.205, 9.547, 6.219], [0.645, 10.102, 6.064], [0.906, 2.618, 6.394], [0.977, 9.071, 9.031], [0.717, 1.18, 5.592], [4.226, 6.407, 9.265], [3.995, 2.358, 6.66], [5.842, 6.102, 6.699], [2.51, 2.918, 6.268], [4.596, 0.791, 9.043], [4.159, 1.347, 10.544], [0.59, 2.769, 8.014], [10.373, 3.712, 5.717], [3.726, 7.58, 15.807], [10.183, 8.895, 5.368], [9.064, 6.085, 15.372], [3.878, 3.063, 12.571], [3.531, 6.264, 11.739], [9.763, 4.618, 22.809], [8.014, 5.951, 20.99], [8.036, 4.576, 19.386], [2.576, 5.689, 18.98], [1.014, 0.483, 23.102], [6.263, 8.392, 24.199], [2.759, 3.145, 24.202], [6.263, 9.865, 22.81], [1.032, 3.395, 20.66], [9.802, 2.142, 20.587], [6.262, 1.893, 22.617], [1.002, 0.743, 20.906], [4.642, 8.527, 20.79], [4.511, 1.848, 24.574], [1.013, 1.853, 24.574], [4.381, 0.797, 20.984], [6.269, 1.956, 20.445], [9.763, 3.147, 24.202], [2.764, 9.868, 22.816], [9.596, 7.247, 20.553], [6.26, 3.144, 24.201], [9.695, 3.35, 18.859], [1.013, 7.101, 24.575], [9.766, 8.396, 24.203], [2.985, 7.062, 20.441], [2.763, 1.896, 22.616], [6.855, 8.309, 18.428], [4.513, 0.481, 23.101], [4.51, 5.73, 23.095], [8.037, 9.888, 19.188], [6.266, 7.142, 22.612], [4.544, 5.913, 21.012], [8.009, 1.849, 24.573], [8.624, 2.206, 17.436], [4.499, 7.232, 18.706], [4.292, 9.89, 19.37], [8.014, 7.098, 24.568], [1.012, 5.735, 23.099], [6.188, 7.201, 20.356], [1.009, 4.295, 24.628], [8.081, 2.003, 15.432], [9.86, 0.873, 18.972], [2.657, 1.311, 15.793], [4.511, 4.29, 24.623], [0.849, 4.729, 19.016], [0.991, 6.284, 20.877], [9.769, 1.898, 22.618], [2.764, 8.394, 24.201], [7.258, 1.7, 13.041], [2.727, 0.693, 18.992], [8.036, 4.348, 17.069], [8.103, 0.706, 20.887], [8.011, 4.291, 24.624], [9.637, 5.912, 19.017], [9.765, 9.868, 22.815], [6.145, 0.252, 19.299], [9.21, 8.704, 16.039], [6.262, 4.615, 22.809], [5.419, 7.831, 17.083], [0.049, 2.015, 16.511], [4.514, 7.096, 24.568], [2.762, 7.145, 22.615], [9.774, 7.147, 22.616], [2.255, 8.807, 19.621], [8.012, 5.73, 23.097], [7.888, 8.425, 20.684], [2.76, 4.618, 22.813], [8.013, 0.48, 23.102], [4.515, 9.538, 24.626], [8.011, 9.54, 24.627], [1.015, 9.544, 24.632], [2.767, 2.164, 20.432], [0.886, 4.567, 16.826], [4.395, 9.586, 17.295], [4.436, 4.723, 18.401], [7.059, 2.704, 18.674], [4.546, 3.114, 20.001], [1.84, 6.599, 14.234], [7.023, 7.383, 15.334], [0.41, 5.103, 14.598], [9.797, 0.135, 15.536], [7.238, 5.331, 15.755], [3.879, 3.562, 14.459], [8.019, 3.254, 20.909], [1.979, 3.502, 14.572], [2.7, 9.678, 15.769], [0.974, 10.143, 19.031], [1.85, 2.818, 16.614], [3.946, 8.084, 13.414], [4.234, 5.411, 14.237], [8.204, 0.272, 17.313], [10.05, 8.862, 19.399], [2.201, 3.078, 18.479], [2.852, 8.724, 11.003], [6.352, 5.518, 19.137], [3.73, 3.743, 16.416]]}, "structure_after_r2SCAN": {"cell_angstrom": [10.5, 10.5, 30.0], "elements": "Si Si Si O O Si O Si O O O O O Si O Si O Si O O O Si O O Si O O O O O Si Si Si O Si Si O Si O O O O Si O Si O O O O O Si Si O O O Si Si O O O Si O O Si O O O O O O O O O O Hf O Hf Hf Hf O O Hf O O O O O O Hf Hf O Hf Hf O O Hf Hf O O Hf Hf Hf O O O Hf O Hf O Hf Hf O O O O O Hf O O Hf O O O O O O O O O O Hf O O O O O Hf O O Hf O O O Hf O O Gd O O O O Gd Gd Nb Nb O O Gd Nb Nb O O O O O O O O", "tags": "011111111000010101011101111100100011001111100111110000000001000010010111211122221121122112212122121221212111221211121122111121211211222121222221111111111111111111111111", "positions_angstrom": [[6.223, 4.49, 6.737], [6.701, 4.253, 9.843], [8.268, 0.9, 12.077], [3.107, 4.094, 10.177], [9.09, 7.763, 13.516], [9.367, 3.632, 11.52], [0.156, 4.003, 10.464], [8.469, 7.498, 15.018], [9.613, 4.431, 12.85], [4.187, 0.811, 6.086], [7.568, 8.087, 6.188], [6.368, 3.982, 8.265], [7.666, 4.291, 5.989], [3.896, 7.808, 11.81], [9.73, 7.758, 7.669], [4.103, 2.94, 10.932], [4.166, 2.169, 8.281], [6.725, 2.258, 14.391], [9.373, 4.705, 7.924], [5.487, 5.564, 16.62], [5.625, 3.424, 10.705], [3.32, 6.702, 14.357], [4.89, 8.663, 6.542], [0.686, 9.389, 14.089], [10.136, 8.904, 12.945], [6.548, 5.827, 10.202], [9.116, 10.241, 12.903], [5.155, 2.028, 14.719], [3.679, 10.112, 8.38], [10.27, 10.38, 7.397], [7.711, 0.474, 9.211], [9.988, 9.17, 8.411], [6.169, 7.696, 6.997], [6.127, 0.39, 8.562], [5.63, 7.056, 9.756], [3.063, 5.724, 10.198], [9.416, 6.224, 5.64], [9.2, 7.764, 6.134], [8.16, 3.976, 10.491], [7.442, 0.351, 10.843], [0.862, 9.776, 17.108], [0.214, 8.392, 11.507], [1.377, 8.171, 10.357], [8.571, 9.499, 9.088], [10.389, 3.931, 8.936], [5.301, 8.024, 11.035], [9.389, 2.031, 11.769], [8.485, 1.767, 8.796], [1.641, 6.561, 9.927], [6.771, 3.921, 14.292], [9.216, 4.729, 6.293], [3.746, 9.859, 6.76], [6.428, 7.874, 8.621], [5.076, 3.48, 6.132], [2.205, 9.547, 6.219], [0.645, 10.102, 6.064], [0.906, 2.618, 6.394], [0.977, 9.071, 9.031], [0.717, 1.18, 5.592], [4.194, 6.414, 9.223], [3.995, 2.358, 6.66], [5.842, 6.102, 6.699], [2.51, 2.918, 6.268], [4.596, 0.791, 9.043], [4.121, 1.33, 10.526], [0.59, 2.769, 8.014], [10.373, 3.712, 5.717], [3.601, 7.401, 15.787], [10.183, 8.895, 5.368], [8.889, 5.939, 15.329], [3.727, 3.015, 12.503], [3.502, 6.22, 11.682], [9.597, 4.415, 22.75], [7.86, 5.747, 20.953], [7.873, 4.396, 19.354], [2.385, 5.51, 18.945], [0.848, 0.28, 23.043], [6.097, 8.188, 24.14], [2.593, 2.942, 24.143], [6.097, 9.662, 22.751], [0.853, 3.187, 20.626], [9.624, 1.958, 20.548], [6.096, 1.69, 22.558], [0.839, 0.543, 20.868], [4.486, 8.328, 20.726], [4.345, 1.645, 24.516], [0.846, 1.65, 24.516], [4.209, 0.592, 20.945], [6.104, 1.763, 20.408], [9.596, 2.944, 24.143], [2.598, 9.665, 22.757], [9.425, 7.046, 20.512], [6.093, 2.94, 24.142], [9.515, 3.175, 18.831], [0.847, 6.898, 24.516], [9.6, 8.192, 24.144], [2.819, 6.872, 20.387], [2.597, 1.692, 22.557], [6.651, 8.144, 18.409], [4.346, 0.278, 23.042], [4.344, 5.526, 23.036], [7.846, 9.683, 19.159], [6.1, 6.938, 22.554], [4.374, 5.715, 20.953], [7.842, 1.645, 24.514], [8.425, 2.022, 17.42], [4.314, 7.014, 18.666], [4.13, 9.714, 19.335], [7.847, 6.895, 24.509], [0.846, 5.531, 23.04], [6.02, 7.007, 20.323], [0.842, 4.092, 24.569], [7.858, 1.808, 15.443], [9.692, 0.712, 18.932], [2.477, 1.158, 15.719], [4.345, 4.086, 24.564], [0.678, 4.543, 19.005], [0.818, 6.082, 20.834], [9.602, 1.694, 22.559], [2.597, 8.19, 24.142], [7.126, 1.537, 13.024], [2.576, 0.518, 18.954], [7.865, 4.161, 17.032], [7.939, 0.502, 20.842], [7.845, 4.088, 24.565], [9.469, 5.721, 18.989], [9.599, 9.665, 22.756], [5.979, 0.078, 19.266], [9.068, 8.508, 16.048], [6.096, 4.412, 22.75], [5.241, 7.638, 17.072], [-0.154, 1.876, 16.487], [4.348, 6.893, 24.509], [2.595, 6.942, 22.556], [9.607, 6.944, 22.557], [2.112, 8.612, 19.582], [7.845, 5.527, 23.038], [7.719, 8.214, 20.633], [2.593, 4.414, 22.754], [7.846, 0.276, 23.043], [4.349, 9.335, 24.567], [7.845, 9.337, 24.568], [0.849, 9.34, 24.573], [2.602, 1.968, 20.405], [0.735, 4.43, 16.821], [4.224, 9.391, 17.288], [4.273, 4.528, 18.397], [6.878, 2.533, 18.652], [4.38, 2.904, 20.005], [1.749, 6.525, 14.149], [6.845, 7.254, 15.286], [0.303, 5.028, 14.584], [9.623, -0.031, 15.497], [7.063, 5.16, 15.702], [3.746, 3.411, 14.428], [7.85, 3.055, 20.871], [1.827, 3.366, 14.539], [2.548, 9.51, 15.693], [0.803, 9.96, 19.001], [1.671, 2.652, 16.591], [3.899, 7.979, 13.416], [4.134, 5.285, 14.196], [8.031, 0.083, 17.309], [9.872, 8.669, 19.385], [2.039, 2.899, 18.476], [2.757, 8.682, 11.05], [6.218, 5.366, 19.086], [3.592, 3.572, 16.394]]}, "run_times": ["melt and quench of 2 cells with the learned potential PET-MAD, 64 runs (168 atoms): 2,176 to 6,065 s each on 4 vCPUs (AMD EPYC, Intel Xeon).", "r²SCAN relaxation in VASP, 128 runs (168 atoms): 936 to 8,833 s each on 16 vCPUs (AMD EPYC, Intel Xeon).", "HSE06 single point in VASP, 4 runs (168 atoms): 1,689 to 2,091 s each on 16 vCPUs (AMD EPYC)."]}